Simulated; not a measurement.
{"formula": "Mn5Co", "space_group": "C2/m", "property": "altermagnetism and spin splitting", "method": {"name": "r²SCAN", "program": "dft", "known_error": "Its classing of a given order agreed with a second analysis for all 137 antiferromagnets in our tests, so it is as sure as the calculated order and structure."}, "notes": ["These values belong to the calculated collinear order, which may well not be the real one, and another order would have others.", "The remaining notes are on the crystal's structure and ground state.", "r²SCAN puts the magnetic metals Cr, Fe and Co too low in energy beside many of their compounds, so one that has been made can seem unstable, most of all where that element is among its competing phases.", "r²SCAN can give a metal moments that are too large, or that the real one lacks, and can choose the wrong order.", "r²SCAN's large moments on Mn made several metals' volumes over 5% too large in our tests."], "caution": "The crystal's structure or ground state is in some doubt; see the notes after the results.", "structure": {"cell": {"a": 9.415, "b": 3.092, "c": 5.926, "beta": 108.18}, "sites": [["Mn", "2a", 0, 0, 0], ["Mn", "4i", 0.3364, 0, 0.1769], ["Mn", "4i", 0.3374, 0, 0.66], ["Co", "2c", 0, 0, 0.5]], "relaxed_in": "r²SCAN", "starting_structure": "a calculated one from the Alexandria database"}, "values": {"is_altermagnet": false, "largest_spin_moment_within_a_sphere_μB": 3.69}, "ground_state": {"method": "r²SCAN", "program": "dft", "energy_above_hull_meV_per_atom": 24, "magnetic_order": "antiferromagnetic"}, "notes_on_the_results": {"notes": ["In the calculated order, spins are parallel out to 2.57 Å, and opposed in all of the Mn3–Mn3 pairs at 2.60 Å and in all of the Mn1–Mn2 pairs at 2.62 Å. An element's sites are numbered as they come in the structure. The real crystal's pattern can be another.", "It isn't an altermagnet, since a translation takes one spin's atoms to the other's, which makes the two spins' bands the same at every k-point. None of the orders that were searched is one.", "The remaining notes are on the crystal's structure and ground state.", "The crystal's relaxation moved far from the starting structure.", "The crystal's relaxation began in space group Cm with 6 atoms in the primitive cell, and ended within 0.03 Å of the higher symmetry of space group C2/m."]}}